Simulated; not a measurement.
{"formula": "ZnSe", "space_group": "F-43m", "property": "a dopant's or impurity's charge states, levels and formation energy", "of": {"defect": "I on Se's site"}, "series": ["Guests on Se's site in ZnSe (F-43m)", "I on Se's site in different crystals"], "results": {"r²SCAN": {"method": {"name": "r²SCAN supercell at one k-point, searched from several starting structures in PBEsol, corrected for its size, and set against HSE06's band edges, with the energies of the states that are stable or nearly so from a larger supercell of 128 atoms", "program": "VASP 6.6.1 for the supercells and the alignment of the band edges, and our DFT code for the host's permittivities, gap in HSE06 and competing phases, with our own scripts for the search, the relaxations and the size correction", "known_error": "As it's run here, 16 levels of single donors were 0.12 eV from measured ones on average, or 39% of their mean depth. It gave no value for 4 more, which may be the harder ones. The tests of the method as it's run here weren't blind: the calculation, and our rules for which values count, were refined after results on those cases had been seen, though nothing was fitted to them. With earlier builds and no larger supercell, a blind test missed our pass mark on 20 donors, whose depths were 0.15 eV from measured ones on average (75% of the mean depth). Formation energies were checked only for 8 interstitial 3d metals in Si, and were 0.43 eV (16%) from measured ones on average, and mostly too low.", "formation_energies": "They are VASP's, all lowered by 0.01 eV, which is our DFT code's difference from it on single points at a charge of +1, each with its own elements. That is because VASP's PAW files here are lighter."}, "values": {"host_band_gap_in_HSE06_eV": 2.42, "stable_charges": [1, 0], "further_charges_may_be_stable": true, "transition_levels": [{"charges": "+1/0", "rests_on": "a hydrogen-like model with r²SCAN's band mass", "above_valence_band_eV": 2.4, "below_conduction_band_eV": 0.02, "kind": "shallow donor"}], "formation_energy_with_fermi_level_at_valence_band_top_eV": {"+1": -0.98, "0": 1.42}, "formation_energy_with_fermi_level_in_mid_gap_eV": 0.23, "growth_for_these_energies": {"favours_the_defect": "most", "chemical_potentials_from_elements_at_0_K_eV": {"I": -1.06, "Se": -1.7}, "in_equilibrium_with": ["I₂ gas at 1000 K and 1 bar", "elemental Zn"]}}, "bader_charges": {"method": "Bader's partition of r²SCAN's density in our DFT code, on VASP's structures and spins, in units of e. They are usually much smaller than formal charges.", "by_the_cell's_charge": {"+1": {"guest": -0.42, "atom_that_it_replaces": -0.84, "nearest_neighbours": [{"element": "Zn", "count": 4, "mean_charge": 0.83, "in_the_perfect_crystal": 0.84}]}}}, "second_code": {"method": "Our DFT code repeated the stable states in r²SCAN as single points on VASP's structures and spins, with its own PAW files and its own energies of the elements. It then searched each for a lower electronic state, with the spin free and the atoms held. The structures, the band edges, any change in a larger supercell and any hydrogen-like estimate are taken from the first calculation, so those aren't checked.", "formation_energy_from_the_elements_in_mid_gap": {"VASP_eV": 0.89, "dft_eV": 0.88, "difference_as_percent": -1.1}, "search_by_charge": {"+1": "It found no state more than 0.05 eV lower."}}}, "HSE06": {"method": {"name": "HSE06 supercell at one k-point, with the atoms relaxed from where r²SCAN left them after a search in PBEsol, and corrected for its size, with r²SCAN's changes of energy in a larger supercell of 128 atoms", "program": "Our DFT code, after the semilocal runs in VASP 6.6.1, with our own scripts for the search, the relaxations and the size correction", "known_error": "As it's run here, 19 levels of single donors were 0.10 eV from measured ones on average, or 32% of their mean depth. It gave no value for 1 more, which may be the harder ones. The tests of the method as it's run here weren't blind: the calculation, and our rules for which values count, were refined after results on those cases had been seen, though nothing was fitted to them. With an earlier build of VASP, no larger supercell and the atoms held, a blind test missed our pass mark on 20 donors, whose depths were 0.13 eV from measured ones on average (59% of the mean depth)."}, "values": {"host_band_gap_eV": 2.42, "stable_charges": [1, 0], "further_charges_may_be_stable": true, "transition_levels": [{"charges": "+1/0", "rests_on": "a hydrogen-like model with r²SCAN's band mass", "above_valence_band_eV": 2.4, "below_conduction_band_eV": 0.02, "kind": "shallow donor"}]}}, "DD-RSH-CAM": {"method": {"name": "DD-RSH-CAM supercell at one k-point, with the atoms relaxed from where r²SCAN left them after a search in PBEsol, and corrected for its size, with r²SCAN's changes of energy in a larger supercell of 128 atoms", "program": "Our DFT code, after the semilocal runs in VASP 6.6.1, with our own scripts for the search, the relaxations and the size correction", "known_error": "As it's run here, 20 levels of single donors were 0.15 eV from measured ones on average, or 50% of their mean depth, and mostly too deep. The tests of the method as it's run here weren't blind: the calculation, and our rules for which values count, were refined after results on those cases had been seen, though nothing was fitted to them. With an earlier build of VASP, no larger supercell and the atoms held, a blind test missed our pass mark on 17 donors, whose depths were 0.19 eV from measured ones on average (79% of the mean depth)."}, "values": {"host_band_gap_eV": 3.08, "stable_charges": [1, 0], "further_charges_may_be_stable": true, "transition_levels": [{"charges": "+1/0", "rests_on": "a hydrogen-like model with r²SCAN's band mass", "above_valence_band_eV": 3.06, "below_conduction_band_eV": 0.02, "kind": "shallow donor"}]}}}, "agreement": "The functionals r²SCAN, HSE06 and DD-RSH-CAM agree that this defect can turn positive (a donor level), and that it is stable at a charge of +1 and 0. A level counts here however deep it is, and needn't dope the crystal. Further charges may be stable in each. The one level that can be compared is (+1/0): r²SCAN, HSE06 and DD-RSH-CAM make it shallow by the same hydrogen-like model, and differ by under 1% of the gap. These results aren't independent: the hybrids start from r²SCAN's structures and spins, or from each other's, and try no other charge, and r²SCAN takes HSE06's band edges.", "formation_energy_from_the_elements_in_mid_gap": {"about": "The guest comes from its element at 0 K, and any atom that it replaces returns to its own, so no compound limits their chemical potentials. The Fermi level is in the middle of HSE06's gap, and each method has its own lowest charge there. The elements have r²SCAN's structures and magnetic orders in each method, but for weak moments and moves worth under 0.05 eV, and any change that r²SCAN found in a larger supercell is added in each. Unless it's noted otherwise, the r²SCAN and rev-vdW-DF2 values are VASP's, shifted by our DFT code's difference from it on single points in r²SCAN. The HSE06 value comes from the same code and supercells as its levels, with no dispersion forces. The rev-vdW-DF2 value comes from single points in VASP on r²SCAN's structures and spins, at each charge within 0.5 eV of the lowest in r²SCAN. HSE06's and rev-vdW-DF2's formation energies haven't been checked against measurements.", "r²SCAN": {"program": "VASP, shifted towards our DFT code", "charge": 1, "energy_eV": 0.88}, "HSE06": {"program": "our DFT code", "charge": 1, "energy_eV": 0.86, "by_charge_with_fermi_level_at_valence_band_top_eV": {"+1": -0.35}}, "rev-vdW-DF2": {"program": "VASP, shifted towards our DFT code", "charge": 1, "energy_eV": 0.82}, "agreement": {"on_the_sign": "they agree", "spread_eV": 0.06, "spread_as_percent_of_the_mean_size": 7}}, "explaining_quantities": {"about": "These are for the first supercell, and the charges that came out stable, except those whose energy is only an estimate. Each functional relaxes from the last one's structure, and stops once it's predicted to gain under 8 meV more (16 in r²SCAN, after its first step), so distances may be a few hundredths of an Å off its own minimum, or still the last one's. One k-point can split bonds that should be equal, by as much as 6% for a soft centre in a narrow gap, and so a splitting of that size doesn't show a real distortion. A guest's move off its site may be false too. Orbitals are Kohn–Sham ones at the supercell's one k-point, which misses the band edges, and count from that functional's own valence-band top with no correction for the cell's charge, so they aren't transition levels. The nearest atoms needn't all be bonded.", "host_band_edges_on_r²SCAN's_structure_with_the_mean_potentials_aligned": {"r²SCAN": {"valence_band_top_eV": 0.0, "conduction_band_bottom_eV": 1.86}, "HSE06": {"valence_band_top_eV": -0.34, "conduction_band_bottom_eV": 2.08}}, "host_static_permittivity_in_r²SCAN_principal_values": [9.5, 9.5, 9.5], "r²SCAN": {"moments_and_shares": "within VASP's atomic spheres", "nearest_atoms_of_the_replaced_atom_Å": {"Zn": [2.45, 2.45, 2.46, 2.46]}, "by_charge": {"+1": {"no_atom_moved_in_this_functional": true, "nearest_atoms_Å": {"Zn": [2.73, 2.73, 2.77, 2.78]}, "guest_off_its_site_Å": 0.01, "largest_move_of_a_host_atom_Å": 0.31, "the_cell's_moment_μB": 0, "highest_filled_orbital": {"eV": -0.14, "percent_on_the_guest": 1}, "lowest_empty_orbital": {"eV": 2.88, "percent_on_the_guest": 1}}}}, "HSE06": {"moments_and_shares": "Hirshfeld's and Voronoi's, in our DFT code", "nearest_atoms_of_the_replaced_atom_Å": {"Zn": [2.45, 2.45, 2.46, 2.46]}, "by_charge": {"+1": {"no_atom_moved_in_this_functional": true, "nearest_atoms_Å": {"Zn": [2.73, 2.73, 2.77, 2.78]}, "guest_off_its_site_Å": 0.01, "largest_move_of_a_host_atom_Å": 0.31, "the_cell's_moment_μB": 0, "highest_filled_orbital": {"eV": -0.18, "percent_on_the_guest": 1}, "lowest_empty_orbital": {"eV": 3.5, "percent_on_the_guest": 1}}}}, "DD-RSH-CAM": {"moments_and_shares": "Hirshfeld's and Voronoi's, in our DFT code", "nearest_atoms_of_the_replaced_atom_Å": {"Zn": [2.45, 2.45, 2.46, 2.46]}, "by_charge": {"+1": {"nearest_atoms_Å": {"Zn": [2.74, 2.75, 2.77, 2.77]}, "guest_off_its_site_Å": 0.0, "largest_move_of_a_host_atom_Å": 0.31, "the_cell's_moment_μB": 0, "highest_filled_orbital": {"eV": -0.19, "percent_on_the_guest": 1}, "lowest_empty_orbital": {"eV": 4.14, "percent_on_the_guest": 1}}}}}, "structure": {"host": {"relaxed_in": "r²SCAN", "relaxed_by": "our DFT code", "cell": {"a": 5.667}, "sites": [["Zn", "4a", 0, 0, 0], ["Se", "4c", 0.25, 0.25, 0.25]], "starting_structure": "a measured one from the Crystallography Open Database"}, "defect_in_r²SCAN": {"supercell_vectors_Å": [[-8.5, 0.0, 8.5], [0.0, 8.5, 8.5], [-8.5, 8.5, 0.0]], "the_16_nearest_atoms_from_the_guest_by_charge_Å": {"+1": [["Zn", 1.58, -1.56, 1.58], ["Zn", -1.58, -1.56, -1.59], ["Zn", 1.59, 1.62, -1.59], ["Zn", -1.6, 1.62, 1.59], ["Se", -0.02, -2.84, 2.85], ["Se", 2.86, -2.84, -0.02], ["Se", -2.85, -2.84, 0.02], ["Se", 0.02, -2.84, -2.86], ["Se", -2.85, -0.01, 2.86], ["Se", 2.86, 0.0, -2.85], ["Se", 2.86, 0.04, 2.86], ["Se", -2.86, 0.04, -2.86], ["Se", -2.86, 2.87, -0.03], ["Se", 0.03, 2.87, 2.86], ["Se", 2.86, 2.87, 0.02], ["Se", -0.03, 2.87, -2.86]]}}}, "notes": {"on all the methods": ["Charges from +1 to −1 were calculated, in a supercell of 54 atoms whose images lie 12.0 Å apart. There, at one mean-value k-point, away from Γ, VASP relaxed 14 defect structures with PBEsol, and then, with r²SCAN, the best at each charge that the defect held. A relaxation stops, often at its first step in the second functional, once it is predicted to gain under 4 meV more in the first or 8 meV in the second (16 after its first step), and that gain is counted. One that runs out of steps may have up to 50 meV left. The size correction (after Kumagai and Oba) uses a static permittivity of 9.5. Of the structures in PBEsol, 4 began from random distortions, at a charge of +1. Where PBEsol left other forms near the best there, the lowest few were relaxed in r²SCAN too. That stage found no clearly lower state that is counted.", "At a charge of −1 the extra electrons spread widely from each of the search's usual starting structures that settled in PBEsol, whose conduction band lies too low. So four distorted starting structures were relaxed again at a k-point where that band lies 0.85 eV higher. None gave a settled structure with those electrons localised in the gap. A DX centre isn't ruled out.", "Only the nearest neighbours are listed, so longer bonds may be left out.", "Every value leaves out spin–orbit coupling, which in r²SCAN narrows the host's gap by 0.12 eV (7%).", "The host was relaxed with its symmetry kept. On a coarser k-mesh that both codes took, VASP's gap with the supercell's PAW files differs from our DFT code's in HSE06 by −0.020 eV (−0.8%), and in DD-RSH-CAM by −0.033 eV (−1.1%).", "DD-RSH-CAM's share of exact exchange comes from the electronic permittivity in r²SCAN, and wasn't made self-consistent. Fitted to the screening in the random-phase approximation on r²SCAN's bands, its inverse range is 1.23 Å⁻¹.", "The search can still miss a lower structure. In 91 settled defects of a random sample, twelve further random starting structures at each charge that they held lowered the least energy at some Fermi level by over 0.1 eV in 11, in r²SCAN's first supercell. The median of those falls was 0.4 eV (17% of the gap), and the largest 1.9 eV. Counting unstable charges too, 27 of 424 states fell by over 0.1 eV. This record's values include no such further random structures.", "To scale any error here, 0.1 eV is 4.1% of this crystal's gap in HSE06. The tests and other runs of ours that the methods' notes cite mostly used earlier builds of the programs."], "on r²SCAN": ["Aligned by the mean electrostatic potential, HSE06's valence-band top lies 0.34 eV below r²SCAN's, and its conduction-band bottom 0.22 eV above r²SCAN's, whose gap is 1.86 eV with the supercell's settings. Unless it is said below, a deep level stays put while those edges move, so its depth changes by that edge's shift.", "With r²SCAN, VASP also relaxed the states that are stable or nearly so in a larger supercell, of 128 atoms whose images lie 16.0 Å apart, and corrected them likewise. That changed their energies by −0.03 eV at +1. The results include those changes, while the structures are the first cell's. Any other charge takes the change of the nearest one that was repeated. Counting from the valence-band top, the first cell alone gave (+1/0) shallow, about 0.021 eV from the conduction-band bottom by a hydrogen-like model.", "The level (+1/0) is shallow: no deeper state of its electron was found by a search that began in PBEsol, and a hydrogen-like model with a calculated band mass of 0.14 free-electron masses binds it by roughly 0.021 eV.", "At a charge of +1, it has 4 Zn at 2.73 to 2.78 Å, where Se had 4 Zn at 2.45 Å.", "I₂ is taken as no richer than at 1000 K and 1 bar, and all else is at 0 K. With the Fermi level less than 0.98 eV above the valence-band top its energy is below zero, so it would form until it had pushed the Fermi level back.", "HSE06 often makes so wide a gap too narrow, by a few tenths of an eV or, in the widest, by over 2 eV, so levels may lie further from one edge or both than is given, and one just inside the true gap may be missed. The edges' error also passes into the formation energies of charged states, and of those with a shallow or localised carrier.", "The chemical potentials rest on energies at 0 K in r²SCAN, by our DFT code, of the elements, the host and any competing phases, each relaxed within its symmetry and searched for lower magnetic states in small cells. Those phases were picked from lists of known and predicted crystals by earlier calculations and learned potentials' estimates, so one may have been missed. Unmeasured cells that seem to be only the host with a little of the guest weren't counted."], "on HSE06": ["Our DFT code then relaxed the perfect cell and two of the defect's structures in HSE06, on the same lattice. The perfect cell's atoms hardly moved. The valence-band top is the perfect cell's highest level, moved by HSE06's step from its k-point to the true top, and the gap of 2.4 eV is HSE06's by our DFT code.", "At each structure's end our DFT code searched for a lower electronic state, with the net spin free. The atoms were held in that search, so it can miss a state that is lower only once they have moved. For the states that count it found none more than 0.03 eV lower.", "With r²SCAN, VASP also relaxed the states that are stable or nearly so in a larger supercell, of 128 atoms whose images lie 16.0 Å apart, and corrected them likewise. That changed their energies by −0.03 eV at +1. HSE06 wasn't run in that cell, and its energies at those charges are given the same changes. Any other charge takes the change of the nearest one that was repeated.", "As the Fermi level rises through the gap, the defect's charge goes from +1 to 0. (+1/0) is shallow: no deeper state of its electron was found, and a hydrogen-like model with a calculated band mass of 0.14 free-electron masses binds it by roughly 0.021 eV. No negative state was found to be stable in the gap.", "Counting from the valence-band top, the study from r²SCAN's energies, in the same gap, has (+1/0) shallow, about 0.021 eV from the conduction-band bottom by a hydrogen-like model.", "At a charge of +1, it has 4 Zn at 2.73 to 2.78 Å, where Se had 4 Zn at 2.45 Å.", "In HSE06 some of the charge is in a band at a charge of 0, so that state is left out.", "The defect's own relaxation in HSE06 gained 0.00 eV at +1.", "These further numbers aren't settled. A state at a charge of 0 isn't counted, since some of the charge is in a band. If it is counted, then by HSE06's own states, at +1 and 0, (+1/0) lies 0.82 eV inside the conduction band. The energy of so spread an electron depends on the cell. At its one k-point, the perfect crystal's lowest empty level lies 1.12 eV above the conduction-band bottom, and the electron gains up to 0.11 eV by exchange with itself.", "A shallow level's depth isn't the hybrid's own, since the model takes the mass and permittivity that the study in r²SCAN used. HSE06 often makes so wide a gap too narrow, by a few tenths of an eV or, in the widest, by over 2 eV, so levels may lie further from one edge or both than is given, and one just inside the true gap may be missed."], "on DD-RSH-CAM": ["Our DFT code then relaxed the perfect cell and two of the defect's structures in DD-RSH-CAM, on the same lattice. The perfect cell's atoms hardly moved. The valence-band top is the perfect cell's highest level, moved by DD-RSH-CAM's step from its k-point to the true top, and the gap of 3.1 eV is DD-RSH-CAM's by our DFT code. DD-RSH-CAM's share of exact exchange falls from 100% at short range to 16% at long range, which is the inverse of the crystal's electronic permittivity, and is half way between at 0.4 Å.", "At each structure's end our DFT code searched for a lower electronic state, with the net spin free. The atoms were held in that search, so it can miss a state that is lower only once they have moved. For the states that count it found none more than 0.03 eV lower.", "With r²SCAN, VASP also relaxed the states that are stable or nearly so in a larger supercell, of 128 atoms whose images lie 16.0 Å apart, and corrected them likewise. That changed their energies by −0.03 eV at +1. DD-RSH-CAM wasn't run in that cell, and its energies at those charges are given the same changes. Any other charge takes the change of the nearest one that was repeated.", "As the Fermi level rises through the gap, the defect's charge goes from +1 to 0. (+1/0) is shallow: no deeper state of its electron was found, and a hydrogen-like model with a calculated band mass of 0.14 free-electron masses binds it by roughly 0.021 eV. No negative state was found to be stable in the gap.", "Counting from the valence-band top, the study from r²SCAN's energies, in HSE06's gap of 2.4 eV, has (+1/0) shallow, about 0.021 eV from the conduction-band bottom by a hydrogen-like model.", "At a charge of +1, it has 4 Zn at 2.74 to 2.77 Å, where Se had 4 Zn at 2.45 Å.", "In DD-RSH-CAM some of the charge is in a band at a charge of 0, so that state is left out.", "The defect's own relaxation in DD-RSH-CAM gained 0.00 eV at +1.", "These further numbers aren't settled. A state at a charge of 0 isn't counted, since some of the charge is in a band. If it is counted, then by DD-RSH-CAM's own states, at +1 and 0, (+1/0) lies 0.65 eV inside the conduction band. The energy of so spread an electron depends on the cell. At its one k-point, the perfect crystal's lowest empty level lies 1.11 eV above the conduction-band bottom, and the electron gains up to 0.26 eV by exchange with itself.", "A shallow level's depth isn't the hybrid's own, since the model takes the mass and permittivity that the study in r²SCAN used."]}, "run_times": ["HSE06 single point, with a search for lower states, in our DFT code (54 atoms): 165 s on 8 vCPUs (AMD EPYC).", "HSE06 relaxation, with a search for lower states, in our DFT code, 3 runs (54 atoms): 67 to 775 s each on 8 vCPUs (AMD EPYC, Intel Xeon).", "HSE06 band edges of the host in our DFT code (2 atoms): 4 s on 16 vCPUs (AMD EPYC).", "DD-RSH-CAM single point, with a search for lower states, in our DFT code (54 atoms): 207 s on 8 vCPUs (AMD EPYC).", "DD-RSH-CAM relaxation, with a search for lower states, in our DFT code, 3 runs (54 atoms): 143 to 878 s each on 8 vCPUs (AMD EPYC, Intel Xeon).", "DD-RSH-CAM band edges of the host in our DFT code (2 atoms): 8 s on 16 vCPUs (AMD EPYC).", "HSE06 single point of a reference in our DFT code, 2 runs (3 to 4 atoms): 17 s each on 8 vCPUs (AMD EPYC).", "r²SCAN single point, with a search for lower states, in our DFT code, 2 runs (54 atoms): 35 to 38 s each on 8 vCPUs (AMD EPYC).", "r²SCAN single point of a reference in our DFT code, 2 runs (3 to 4 atoms): 3 to 11 s each on 8 vCPUs (AMD EPYC)."]}